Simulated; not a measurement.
{"formula": "Na2LiCdCl5", "space_group": "Cmc2_1", "property": "spin–orbit splittings at the band edges", "method": {"name": "r²SCAN with spin–orbit coupling", "program": "dft", "known_error": "In our tests on 11 semiconductors with no atom heavier than tellurium, r²SCAN's split-off energies were typically 5% under the measured ones (in Carrier and Wei, arXiv:cond-mat/0403409), while its gaps are usually too narrow, and its spin splittings have had only one test against measurement (Sakano et al., arXiv:1205.3005)."}, "notes": ["The bands, and so the gap, were made self-consistent with spin–orbit coupling, with no atom moved.", "Coordinates of k are in the reciprocal axes of the conventional cell.", "The remaining notes are on the crystal's structure and ground state.", "The gap of a halide in r²SCAN is typically 25 to 35% too narrow, by our tests."], "caution": "The crystal's structure or ground state is in some doubt; see the notes after the results.", "values": {"r²SCAN_gap_without_the_coupling_eV": 4.43, "r²SCAN_gap_with_the_coupling_eV": 4.42, "valence_top_at": "zone-boundary point k = (0, 1, 0)", "conduction_bottom_at": "Γ", "valence_spin_splitting_meV": 0, "valence_spin_splitting_coefficient_α_eV_Å": "under 0.05", "conduction_spin_splitting_meV": 0, "conduction_spin_splitting_coefficient_α_eV_Å": "under 0.05"}, "structure": {"cell": {"a": 3.884, "b": 16.345, "c": 12.954}, "sites": [["Na", "4a", 0, 0.0807, 0], ["Na", "4a", 0, 0.1237, 0.3309], ["Li", "4a", 0, 0.4389, 0.2226], ["Cd", "4a", 0, 0.2228, 0.6199], ["Cl", "4a", 0, 0.0635, 0.6199], ["Cl", "4a", 0, 0.2668, 0.981], ["Cl", "4a", 0, 0.2913, 0.2603], ["Cl", "4a", 0, 0.3781, 0.6518], ["Cl", "4a", 0, 0.5012, 0.3824]], "relaxed_in": "r²SCAN", "starting_structure": "a calculated one from the Alexandria database"}, "ground_state": {"method": "r²SCAN", "program": "dft", "energy_above_hull_meV_per_atom": 31, "magnetic_order": "none"}, "notes_on_the_results": {"notes": ["Without the coupling, neither edge is a threefold level that lies clear of the other bands, so no split-off energy is given.", "Spins at the valence edge: the band's two branches lie within 1 meV of each other. Near the zone-boundary point k = (0, 1, 0) they have no splitting that is linear in k, or one with a coefficient under 0.05 eV Å. The fit gives about 0.045, which is too small to be resolved here.", "Spins at the conduction edge: the band's two branches lie within 1 meV of each other. Near Γ they have no splitting that is linear in k, or one with a coefficient under 0.05 eV Å.", "The remaining notes are on the crystal's structure and ground state.", "The crystal's relaxation moved far from the starting structure."]}, "run_times": {"this_property": ["r²SCAN+SOC single point with band energies (18 atoms, 24 k-points, with a search for the band edges over many further k-points): 97 s on 16 vCPUs (Intel Xeon)."]}}